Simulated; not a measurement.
{"formula": "Nb2VRh9", "space_group": "P4/mmm", "property": "relaxed structure and formation energy", "method": {"name": "r²SCAN", "program": "dft", "known_error": "On alloys and other crystals with few anions or none in our tests, it missed measured formation enthalpies by 0.05 eV per atom and volumes by 1.5% on average. Its competing phases and elements may have used any of our builds. Put on one zero, their energies agreed within 0.13 meV per atom in nine of ten, but about one magnetic run in fifty ended in another state."}, "notes": ["A learned potential took the relaxation's first steps, and DFT finished it. No distortion of lower symmetry was looked for, except any that an order of spins or orbitals brings, so the crystal may be unstable against one.", "The hull is built from a list of measured and predicted phases of these elements, in the same method. Most of those were relaxed by a learned potential and then loosely by DFT, which in a few left the potential's cell as it was.", "In our tests the cohesive energies of 22 transition metals missed by 0.4 eV per atom on average, and a compound carries its elements' errors in proportion.", "The states at the Fermi level are averaged over about 0.1 eV.", "A label such as Rh1 counts that element's sites, in the structure's order.", "The formation energy is relative to bcc Nb, bcc V and fcc Rh.", "Our list of phases has no other structure of this formula, so none was compared."], "structure": {"cell": {"a": 3.837, "c": 11.503}, "sites": [["Nb", "2g", 0, 0, 0.331], ["V", "1a", 0, 0, 0], ["Rh", "1c", 0.5, 0.5, 0], ["Rh", "2e", 0, 0.5, 0.5], ["Rh", "2h", 0.5, 0.5, 0.3311], ["Rh", "4i", 0, 0.5, 0.1605]], "relaxed_in": "r²SCAN", "before_relaxation": {"source": "a calculated one from the Alexandria database", "space_group": "P4/mmm", "cell": {"a": 3.876, "c": 11.615}, "sites": [["Nb", "2g", 0, 0, 0.3311], ["V", "1a", 0, 0, 0], ["Rh", "1c", 0.5, 0.5, 0], ["Rh", "2e", 0, 0.5, 0.5], ["Rh", "2h", 0.5, 0.5, 0.3309], ["Rh", "4i", 0, 0.5, 0.1605]]}}, "values": {"formation_energy_eV_per_atom": -0.517, "energy_above_hull_meV_per_atom": 12, "cohesive_energy_eV_per_atom": 6.06, "band_gap_eV": 0.0, "states_at_fermi_level_per_eV_per_atom": 0.49, "unenhanced_sommerfeld_coefficient_mJ_per_K2_per_mol_of_atoms": 1.15, "density_g_per_cm3": 11.4, "volume_Å3_per_atom": 14.12, "magnetic_order": "none", "dimensions_of_bonding": 3, "is_polar": false, "nearest_neighbours_Å": {"Rh–Rh": 2.66, "V–Rh": 2.66, "Nb–Rh": 2.71}, "neighbours": {"Nb": "12 Rh (4 at 2.71, 4 at 2.73 and 4 at 2.74 Å) [cuboctahedron]", "V": "12 Rh (8 at 2.66 and 4 at 2.71 Å) [cuboctahedron]", "Rh1": "8 Rh at 2.66 Å and 4 V at 2.71 Å [cuboctahedron]", "Rh2": "8 Rh (4 at 2.71 and 4 at 2.73 Å) and 4 Nb at 2.73 Å [cuboctahedron]", "Rh3": "4 Nb at 2.71 Å and 8 Rh (4 at 2.73 and 4 at 2.74 Å) [cuboctahedron]", "Rh4": "2 V at 2.66 Å, 8 Rh (2 at 2.66, 4 at 2.71 and 2 at 2.74 Å) and 2 Nb at 2.74 Å [cuboctahedron]"}, "shortest_distances_of_other_pairs_Å": {"Nb–V": 3.81, "Nb–Nb": 3.84, "V–V": 3.84}, "lowest_mixture_of_other_formulas": [{"formula": "NbRh3", "space_group": "P6_3/mmc", "share_of_atoms": 0.667, "formation_energy_eV_per_atom": -0.582, "structure_is_from": "the Materials Project"}, {"formula": "VRh3", "space_group": "P6_3/mmc", "share_of_atoms": 0.333, "formation_energy_eV_per_atom": -0.424, "structure_is_from": "the Materials Project"}], "energy_above_that_mixture_meV_per_atom": 12}, "notes_on_the_results": {"notes": ["The VRh₃ in the mixture lies 9 meV per atom below a measured form, which is in space group Pm-3m (COD 1523066).", "No lower state came from starting with parallel spins."]}, "run_times": {"relaxation_and_ground_state": ["The learned potential PET-OMat, first guess at the structure, which DFT may not use (12 atoms): 11 s on 4 vCPUs (AMD EPYC).", "r²SCAN single point, 5 runs (12 atoms): from 14 s (243 k-points, light settings) to 28 s (243 k-points, spin-polarised, light settings) on 4 vCPUs (Intel Xeon), summing to 1.8 min.", "r²SCAN relaxation (12 atoms, 256 k-points, 5 steps): 11 s on 16 vCPUs (Intel Xeon).", "r²SCAN single point with band energies (12 atoms, 256 k-points, bands at 126 k-points): 8 s on 16 vCPUs (AMD EPYC).", "Together these used 13 vCPU-minutes."]}}